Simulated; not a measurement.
{"formula": "RhPtAgIn", "space_group": "F-43m", "property": "plasma frequency and Fermi velocity", "method": {"name": "r²SCAN", "program": "The DFT code and BoltzTraP2 26.3.1", "known_error": "In our tests on 28 metals, its plasma frequencies missed the measured ones by 13% in the median and were mostly too high, most of all in the magnets Fe and FeSn, at 1.7 and 2.6 times the measured."}, "notes": ["BoltzTraP2 interpolated the bands from 120 irreducible k-points. The sums over the Fermi surface are at 300 K, without spin–orbit coupling. The plasma frequency is Drude's, unscreened. All electrons are taken to have one mean free path λ, which isn't calculated. Correlations that make electrons heavier are left out."], "values": {"plasma_frequency_eV": 5.26, "rms_fermi_velocity_1e5_m_per_s": 9.63, "resistivity_times_mean_free_path_1e-16_ohm_m2": 17.3}, "structure": {"cell": {"a": 6.391}, "sites": [["Rh", "4a", 0, 0, 0], ["Pt", "4b", 0.5, 0.5, 0.5], ["Ag", "4c", 0.25, 0.25, 0.25], ["In", "4d", 0.75, 0.75, 0.75]], "relaxed_in": "r²SCAN", "starting_structure": "a calculated one from the Alexandria database"}, "ground_state": {"method": "r²SCAN", "program": "dft", "energy_above_hull_meV_per_atom": 72, "magnetic_order": "none"}, "notes_on_the_results": {"notes": ["On their own k-mesh, these sums have 0.19 states per eV and atom at the Fermi level."]}, "run_times": {"this_property": ["r²SCAN single point with band energies, 3 runs (4 atoms, 9×9×9 k-mesh): from 8 s (bands at 47 k-points) to 17 s (bands at 320 k-points) on 4 vCPUs, summing to 35 s.", "BoltzTraP2, band interpolation and Boltzmann transport, 2 runs (4 atoms, 5 bands): 12 s (47 irreducible k-points) and 16 s (120 irreducible k-points) on 4 vCPUs (AMD EPYC).", "Together these used 4.2 vCPU-minutes."]}}